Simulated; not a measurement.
{"formula": "Na2SrCdAs2", "space_group": "Pmc2_1", "property": "Bader charges", "method": {"name": "r²SCAN+rVV10, with Bader's analysis of the density", "program": "our DFT code", "known_error": "In our tests on over 100 crystals, our DFT code's and VASP's mean charges of an element differed by 0.01 e in the median, and by about 0.3 e at most, in perchlorates, where our DFT code's match a calculation with all the electrons."}, "notes": ["Sites are numbered by element in the order of the structure's list, and are given only where an element's atoms differ by 0.05 e or more.", "A Bader charge is not an oxidation state: in a salt it's usually smaller, and in an alloy it also counts how the atoms share the space.", "Our own script averages the atoms' charges, and gives any maximum of the density on a bond between two like atoms of a non-metal or metalloid to those atoms."], "caution": "The crystal's structure or ground state is in some doubt; see the notes after the results.", "values": {"mean_charges_e": {"Na": 0.81, "Sr": 1.39, "Cd": 0.23, "As": -1.62}, "charges_of_unlike_sites_e": {"As1": -1.55, "As2": -1.68}, "mean_basin_volumes_Å3": {"Na": 10.5, "Sr": 19.7, "Cd": 23.9, "As": 41.6}}, "structure": {"cell": {"a": 4.495, "b": 8.624, "c": 7.629}, "sites": [["Na", "2a", 0, 0.1665, 0], ["Na", "2b", 0.5, 0.0782, 0.3256], ["Sr", "2a", 0, 0.436, 0.3711], ["Cd", "2b", 0.5, 0.3067, 0.7135], ["As", "2a", 0, 0.1522, 0.6167], ["As", "2b", 0.5, 0.378, 0.0817]], "relaxed_in": "r²SCAN+rVV10", "starting_structure": "a calculated one, made by putting other elements into a structure from the Materials Project or the Crystallography Open Database and relaxing it with the learned potential PET-OMat"}, "ground_state": {"method": "r²SCAN+rVV10", "program": "our DFT code", "energy_above_hull_meV_per_atom": 0, "magnetic_order": "none"}, "notes_on_the_results": {"notes": ["The remaining notes are on the crystal's structure and ground state.", "At its size, the gap in r²SCAN+rVV10 is typically 20 to 40% too narrow, by our tests, and can be under half the real one."]}, "run_times": {"this_property": ["Our DFT code, r²SCAN+rVV10 single point with Bader charges (12 atoms, 144 k-points): 36 s on 4 vCPUs (AMD EPYC)."]}}